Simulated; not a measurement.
{"formula": "Ba5Bi2O10", "space_group": "Cc", "property": "point defect", "of": {"defect": "La on Ba's site", "site": ["Ba", "4a", 0.0226, 0.3175, 0.8951]}, "method": {"name": "r²SCAN supercell at one k-point, searched from several starting structures in PBEsol, corrected for its size, and set against HSE06's band edges", "program": "VASP 6.6.1, with our DFT code for the band edges and the permittivity, and pydefect 0.10.1 for the correction"}, "notes": ["Where La has a partly filled d or f shell, its levels are less sure, since r²SCAN misplaces such a shell.", "This La has its usual valence at a charge of +1, so at −1 the last electrons may be trapped on the host's atoms beside it. Only the nearest neighbours are listed, so longer bonds may be left out.", "The remaining notes are on the crystal's structure and ground state.", "The gap in r²SCAN is typically 20 to 30% too narrow, by our tests."], "caution": "Some of these results are doubtful; see the notes after them.", "values": {"stable_charges": null, "transition_levels": null}, "structure": {"cell": {"a": 6.254, "b": 10.869, "c": 18.474, "beta": 88.55}, "sites": [["Ba", "4a", 0, 0.0088, 0], ["Ba", "4a", 0.0223, 0.0145, 0.7442], ["Ba", "4a", 0.0226, 0.3175, 0.8951], ["Ba", "4a", 0.0475, 0.3409, 0.3507], ["Ba", "4a", 0.505, 0.1685, 0.6235], ["Bi", "4a", 0.0241, 0.3473, 0.7042], ["Bi", "4a", 0.4951, 0.1716, 0.0416], ["O", "4a", 0.0899, 0.4811, 0.2439], ["O", "4a", 0.182, 0.2136, 0.4779], ["O", "4a", 0.2532, 0.3829, 0.6112], ["O", "4a", 0.2119, 0.2353, 0.0032], ["O", "4a", 0.2562, 0.2541, 0.7586], ["O", "4a", 0.2699, 0.1843, 0.2745], ["O", "4a", 0.3157, 0.067, 0.1256], ["O", "4a", 0.4463, 0.4184, 0.3729], ["O", "4a", 0.5182, 0.0174, 0.9781], ["O", "4a", 0.4655, 0.3077, 0.132]], "relaxed_in": "r²SCAN", "starting_structure": "a guess, made by putting other elements into another crystal's structure, and relaxing or resizing it with learned potentials"}, "ground_state": {"method": "r²SCAN", "program": "our DFT code", "energy_above_hull_meV_per_atom": 5, "magnetic_order": "none"}, "notes_on_the_results": {"notes": ["Charges from +2 to −1 were calculated, in a supercell of 102 atoms whose images lie 10.8 Å apart. There, at one mean-value k-point, away from Γ, VASP relaxed 16 defect structures with PBEsol, and then, with r²SCAN, the best at each charge that the defect held. A relaxation stops, often at its first step in the second functional, once it is predicted to gain under 4 meV more in the first or 8 meV in the second, and that gain is counted. One that runs out of steps may have up to 50 meV left. The size correction (after Kumagai and Oba) uses a static permittivity of 18 to 23 by axis. Of three sites it is on the one that is lowest at a charge of +1, by 0.35 and 1.10 eV in PBEsol. Its other charges were started only there, and on another site its levels may differ. Of the five sites that Ba has, only three were calculated.", "The band edges are HSE06's, by our DFT code, 2.8 eV apart. Aligned by the mean electrostatic potential, HSE06's valence-band top lies 0.71 eV below r²SCAN's, and its conduction-band bottom 0.28 eV above r²SCAN's, whose gap is 1.80 eV with the supercell's settings. These values leave out spin–orbit coupling, which widens the ground state's gap by 0.02 eV. Unless it is said below, a deep level stays put while those edges move, so its depth changes by that edge's shift.", "The defect's levels aren't settled, since at a charge of +2 a run didn't finish or didn't settle.", "The study goes on without counting those runs of the defect, so none of the numbers below is settled. That leaves no calculated state at a charge of +2, though one there may be stable. It may lie far lower, so any formation energy below may be far too high, and any charge beyond those that were calculated is a guess. As the Fermi level rises through the gap, the defect's charge goes from +1 to −1. (+1/−1) lies 1.71 eV above the valence-band top and 1.08 eV below the conduction-band bottom. It takes more than one electron at once (negative U), and there the charge 0 lies 0.28 eV higher.", "At a charge of +1, it has 6 O at 2.25 to 2.60 Å, where Ba had 6 O at 2.51 to 2.97 Å, and lies 0.3 Å off the site, and one O atom has moved 0.7 Å towards the defect's site. At a charge of −1, it has 6 O at 2.33 to 2.47 Å, where Ba had 6 O at 2.51 to 2.97 Å, and lies 0.3 Å off the site, and one O atom has moved 1.5 Å off its site.", "Formation energy, not settled: 0.64 eV with the Fermi level in mid-gap (−0.75 eV at the valence-band top and −0.13 eV at the conduction-band bottom), with chemical potentials, counted from the elements at 0 K, of −8.32 eV for La and −4.49 eV for Ba, in equilibrium with solid BaO from the Materials Project, solid Ba₄Bi₂O₉ (structure by analogy), solid Ba₂BiO₄ (structure by analogy) and solid Ba₂LaBiO₆ from the Materials Project. By these energies the crystal can't form from O₂ at 1000 K and 1 bar (−1.10 eV for O), so, of the growths that its competing phases allow, the one that needs the least of that gas is taken, whether or not it is the best. Where the energy is below zero, the defect would form until it had moved the Fermi level. These energies put the crystal 5 meV per atom above its competing phases of other formulas, which is within the functional's error, so it is taken as level with them, which narrows the chemical potentials' range or fixes them.", "At a charge of −1 the defect can capture a hole from the valence-band top, which frees 1.42 eV. Its luminescence isn't settled, since its levels aren't, so these numbers are only for information. The atoms then move, by 4.5 amu^½ Å in mass-weighted distance, and give 0.57 eV to phonons, so the emission peaks at 0.85 eV. Of that relaxation, 0.16 eV is the correction for the cell's size, mostly for the ions' polarisation beyond it. The motion and its forces are only those within the cell. By the forces that set off that motion, the phonons' mean energy is 30 meV, and so the Huang–Rhys factor is 19. That makes the band 0.31 eV wide at half its height in the cold, and 0.43 eV at 300 K. The two states' parabolas cross 0.32 eV up, which is the classical barrier to capture without light. Any error in HSE06's gap passes into these energies. This capture is at the level (0/−1), 1.42 eV above the valence-band top and 1.36 eV below the conduction-band bottom. That isn't among the levels above, since the state at a charge of 0 misses being stable by 0.28 eV where it comes nearest. In that state, with one unpaired electron and 87% of the atoms' spin on five O and one Bi, it has 6 O at 2.31 to 2.51 Å, where Ba had 6 O at 2.51 to 2.97 Å, and lies 0.3 Å off the site, and one O atom has moved 1.2 Å towards the defect's site.", "The remaining notes are on the crystal's structure and ground state.", "The crystal's relaxation moved far from the starting structure."], "on_the_method": {"known_error": "Twenty donors' levels were 0.15 eV from measured ones on average, but the seven deeper than 0.1 eV were 0.4 off and the worst 1.4; formation energies were 0.5 eV off for Schottky and Frenkel pairs, nearly all in halides, and a like calculation of neutral oxygen vacancies was 0.8 eV off."}}, "run_times": {"this_property": ["Our DFT code, r²SCAN single point (34 atoms, 16 k-points): 43 s on 4 vCPUs (Intel Xeon).", "Our DFT code, HSE06 single point with band energies (34 atoms, 16 k-points, bands at 1 k-point): 4.3 min on 32 vCPUs (Intel Xeon).", "Our DFT code, r²SCAN single point with band energies (34 atoms, 30 k-points, bands at 4 k-points): 26 s on 16 vCPUs (Intel Xeon).", "Our DFT code, r²SCAN DFPT Γ-point phonons, permittivity and Born charges with their ground state (34 atoms, 30 k-points, further k-points of its own for the field's response): 3.1 min on 16 vCPUs (AMD EPYC).", "pydefect, finite-size charge corrections, 16 runs: 2 to 3 s each on 4 vCPUs, summing to 43 s.", "Its runs, timed or not, include those on the perfect crystal, and any on an element, but not those behind its hull of competing phases."]}}